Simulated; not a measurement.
{"formula": "Ag2CdSiTe3Se", "space_group": "Cm", "property": "lattice thermal conductivity", "of": {"temperature_K": 300}, "method": {"name": "the phonons' Boltzmann equation with three-phonon, four-phonon and isotope scattering, and wave-like tunnelling between branches, on forces from r²SCAN+rVV10", "program": "The DFT code, phono3py 4.13 and FourPhonon 1.3, with our own scripts for the force constants", "known_error": "In our test of r²SCAN near 300 K on 7 crystals with such strongly damped phonons, it was typically a factor of 1.4 from the measured value, and mostly too low."}, "notes": ["Te and Se are ordered here on sites with like surroundings, over which a real sample may mix them at random. The conductivity is the ordered model's. Scattering by disorder is left out, so the disordered alloy's may be several times lower, above all where it mixes unlike masses.", "The conductivity is a mean over directions, for the perfect lattice as it is at 0 K, whether or not that survives to this temperature.", "The force constants were fitted to the forces in 178 randomly displaced supercells, with Born charges found by perturbation theory with r²SCAN.", "The strongest bonds set the cubic forces' share, which says little of a loosely held atom.", "The carriers' medians are weighted by the heat that each mode carries, and that of the free path needn't be the product of the other two. These medians follow whichever modes still carry the heat, so more scattering can raise them.", "Branches are counted from the lowest at each wavevector.", "The phonons' mesh has 1,458 wavevectors, and a listed mode's share of the heat is that of all its equivalent wavevectors together. The modes nearest Γ also stand for the longer waves that the mesh misses, so their shares, and those of the lowest frequencies, depend on the mesh. The four-phonon rates are sampled at random, so the lifetime and share of a mode that is scattered mostly that way can be far off.", "Tunnelling between branches is in the conductivity, and is left out of the shares of the heat and of the medians.", "The grains' walls are taken to scatter every phonon. The values by axis within one grain have the bulk crystal's tunnelling.", "An element's sites are numbered in the order in which the structure lists them.", "Wavevectors q are in the reciprocal axes of the conventional cell.", "The values leave out spin–orbit coupling.", "The remaining notes are on the crystal's structure and ground state.", "r²SCAN+rVV10 puts Cu's and Ag's filled d levels too high, so such a compound's gap is typically 0.6 to 1.1 eV too narrow, and can close.", "With spin–orbit coupling a gap in r²SCAN+rVV10 is usually too narrow, so it needn't be nearer the real one than the gap without."], "caution": "Some of these results are doubtful; see the notes after them.", "values": {"conductivity_W_per_m_K": 0.55, "conductivity_by_axis_W_per_m_K": {"a": 0.63, "b": 0.6, "c": 0.5}, "principal_conductivities_W_per_m_K": [0.43, 0.6, 0.63], "isotopically_pure_conductivity_W_per_m_K": 0.56, "conductivity_in_100_nm_grains_W_per_m_K": 0.44, "conductivity_by_axis_within_one_100_nm_grain_W_per_m_K": {"a": 0.49, "b": 0.49, "c": 0.4}, "frequency_below_which_heat_is_carried_in_100_nm_grains_cm-1": {"50%": 27, "90%": 84}, "percent_of_heat_by_the_lowest_three_branches_in_100_nm_grains": 54, "lattice_thermal_diffusivity_mm2_per_s": 0.41, "isochoric_heat_capacity_MJ_per_m3_K": 1.34, "heat_carriers": {"median_free_path_nm": 14, "median_speed_km_per_s": 1.4, "median_lifetime_ps": 10, "percent_of_heat_capacity_that_carries_half_the_heat": 0.56}, "frequency_below_which_heat_is_carried_cm-1": {"50%": 20, "90%": 78}, "percent_of_heat_by_frequency_cm-1": {"0 to 20": 50, "20 to 40": 22, "40 to 60": 10, "60 to 80": 8, "80 to 100": 4, "100 to 120": 2, "over 120": 3}, "percent_of_heat_by_branch": {"1": 26, "2": 27, "3": 11, "4": 2, "5": 5, "6": 7, "7 to 24": 22}, "modes_that_carry_the_most_heat": [{"branch": 1, "at": "q = (1/9, 1/9, 0)", "equivalent_wavevectors": 4, "frequency_cm-1": 10, "speed_km_per_s": 1.8, "lifetime_ps": 76, "percent_of_heat": 4.1}, {"branch": 1, "at": "q = (0, 1/9, 0)", "equivalent_wavevectors": 2, "frequency_cm-1": 5, "speed_km_per_s": 1.2, "lifetime_ps": 270, "percent_of_heat": 3.4}, {"branch": 2, "at": "q = (1/9, 0, 0)", "equivalent_wavevectors": 2, "frequency_cm-1": 8, "speed_km_per_s": 1.8, "lifetime_ps": 82, "percent_of_heat": 2.8}, {"branch": 1, "at": "q = (1/9, 1/9, −1/9)", "equivalent_wavevectors": 4, "frequency_cm-1": 9, "speed_km_per_s": 1.6, "lifetime_ps": 54, "percent_of_heat": 2.3}, {"branch": 3, "at": "q = (0, 1/9, 0)", "equivalent_wavevectors": 2, "frequency_cm-1": 14, "speed_km_per_s": 3.1, "lifetime_ps": 24, "percent_of_heat": 2.0}, {"branch": 2, "at": "q = (1/9, 0, −1/9)", "equivalent_wavevectors": 2, "frequency_cm-1": 7, "speed_km_per_s": 1.4, "lifetime_ps": 95, "percent_of_heat": 1.9}, {"branch": 2, "at": "q = (1/9, 1/9, −1/9)", "equivalent_wavevectors": 4, "frequency_cm-1": 12, "speed_km_per_s": 1.7, "lifetime_ps": 39, "percent_of_heat": 1.9}, {"branch": 3, "at": "q = (1/9, 0, 0)", "equivalent_wavevectors": 2, "frequency_cm-1": 19, "speed_km_per_s": 3.3, "lifetime_ps": 16, "percent_of_heat": 1.8}], "heat_capacity_weighted_anharmonic_linewidth_percent_of_frequency": 7.0, "cubic_forces_at_classical_thermal_displacements_percent_of_harmonic": 23, "four_phonon_percent_of_heat_carrying_phonons_scattering": 29, "tunnelling_percent_of_conductivity": 20}, "structure": {"cell": {"a": 8.649, "b": 8.768, "c": 7.509, "beta": 124.24}, "sites": [["Ag", "4b", 0, 0.2339, 0], ["Cd", "2a", 0.508, 0, 0.4807], ["Si", "2a", 0.0165, 0, 0.4788], ["Te", "2a", 0.6615, 0, 0.2288], ["Te", "4b", 0.1205, 0.2275, 0.7269], ["Se", "2a", 0.1258, 0, 0.262]], "relaxed_in": "r²SCAN+rVV10", "starting_structure": "a calculated one from the Open Quantum Materials Database"}, "ground_state": {"method": "r²SCAN+rVV10", "program": "dft", "energy_above_hull_meV_per_atom": 41, "magnetic_order": "none"}, "notes_on_the_results": {"notes": ["The direction of the lowest principal value lies 2° from the normal to a and b.", "The conductivity would be 40% higher without four-phonon scattering, and 1% lower in the relaxation-time approximation.", "Our own correction for the longest sound waves, which phono3py's mesh samples poorly, gives 11% of the conductivity.", "Tunnelling isn't calculated again for the mean values without four-phonon scattering, with one isotope of each element and in grains, but is held at 0.11 W/(m K).", "By the fitted force constants, the lowest optical mode at Γ is 25 cm⁻¹, moving the atoms mostly along b, with 37% of its kinetic energy on Te (27% on Te2), 36% on Ag and 24% on Cd; and the lowest mode of the waves that double the cell, at q = (0, 0, 1/2), is 17 cm⁻¹, with 64% of its kinetic energy on Ag and 32% on Te (20% on Te2 and 12% on Te1). Under 40 cm⁻¹ the fit can be off by tens of cm⁻¹, and can hide a weak instability.", "At 300 K its phonons are strongly damped. Heat then also shifts their frequencies, which is left out, and can change the value by a third or more.", "A separate calculation of its harmonic spectrum, by frozen waves, found no imaginary mode at its own wavevectors."]}, "run_times": {"this_property": ["Drawing of randomly displaced supercells: 1 s on 4 vCPUs (Intel Xeon).", "r²SCAN+rVV10 single point, 160 runs: from 10 s (24 atoms, 12 k-points) to 55 s (40 atoms, 9 k-points) on 16 vCPUs, summing to 46 min.", "r²SCAN+rVV10 single point, 22 runs (24 atoms, 9 k-points): 23 to 37 s each on 4 vCPUs (AMD EPYC), summing to 11 min.", "r²SCAN DFPT permittivity and Born charges with their ground state (8 atoms, 180 k-points, further k-points of its own for the field's response): 2.1 min on 16 vCPUs (AMD EPYC).", "phono3py and FourPhonon, phonon Boltzmann transport with three-phonon scattering and randomly sampled four-phonon processes, after a fit of force constants to given forces (8 atoms, 1,458 three-phonon q-points): 7.1 min on 16 vCPUs (AMD EPYC).", "Together these used 16 vCPU-hours."]}}